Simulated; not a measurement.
{"series": "Cl, at the dangling bond that H124 leaves in a stack of SiO₂ on Si(110), and in stacks of the same bonding, by the channel's share of Ge", "what_changes": "the channel's share of Ge", "about": "These values are gathered from the members' own records, and the series may have further members that aren't given here. A pair of members is compared in the methods that have both. The methods disagree on it if two put it in opposite orders, each by more than any stated margin, and it's otherwise too close to tell if one is within that margin. Signs are counted likewise. A percentage is null where the mean size is within the margin. Agreement between methods doesn't show that they're right.", "quantities": [{"quantity": "the binding energy against the free atoms or radicals, in eV, with the Fermi level at mid-gap in the material that each member names", "methods_and_checks": [{"for": ["0%: a dangling bond on Si, backed by three Si (a centre of the Pb family), with Si"], "about": "Plane-wave PAW DFT, with waves that fade out about a cutoff of 510 eV and end at 561, the one k-point (¼, ¼, ¼) and 0.01 eV of Gaussian smearing. The meta-GGA r²SCAN and the screened hybrid HSE06 each relaxed all the atoms, at a fixed lattice. The learned potential PET-MAD proposed the forms. Each defect is in its lowest held charge, and a group such as OH is whole unless a note says otherwise. A layer's band edges are calculated apart, in the same functional on a k-mesh, and lined up by the potential at its inner atoms. They are the bulk material's, and lack a thin layer's confinement, though a monolayer's are those of the lone sheet. A crystal's have r²SCAN's shift from spin–orbit coupling, which nothing else has, and a glass's lie in the tails of its bands. Against 10 measured activation energies of H₂'s reaction with dangling bonds and of the H's loss, with zero-point terms, HSE06 was 0.35 eV off on average (16% of their size). That missed our marks, but beat predicting no change between like cases. The others' mean misses were: HISS 0.36 eV (17%), r²SCAN 0.39 eV (18%). At the Si and Ge of a channel, its barriers counted from H₂ in the gas were on average 0.33 eV too low (21%), and its energies to free an H atom 0.48 eV too high (18%). Some of the measured barriers count from H₂ dissolved in the oxide, which could move that first error by 0.1 eV (6%) either way. Those are all in Si, SiGe, SiC or SiO₂, and no other material's, passivant's or step's energy was checked. r²SCAN's anharmonic X–H stretches were on average 2.6% from 12 measured ones, some of them on free surfaces. That failed our check, as it did no better between like cases than predicting no change. Against 10 measured levels of dangling bonds at Si and SiC under SiO₂, HSE06 was 0.58 eV off on average (28% of the gap). That failed our check, as it did no better between like cases than predicting no change. On Si its +1/0 levels were on average 0.31 eV too low (28%), and its 0/−1 levels 0.13 eV too high (12%). On SiC those of a C adatom over a second-layer C, which may not be the measured centre, were 2.01 eV too high (62%). Against 46 measured levels of main-group defects in bulk crystals, placed in the middle of such stacks' channels, HSE06 gave a value for 43, and was 0.13 eV off on average (7% of the gap). That missed our marks, but beat predicting no change between like cases. Against 24 measured levels of transition metals placed likewise, HSE06 was 0.18 eV off on average (13% of the gap). That passed our check. Against 9 measured levels in insulators, which are less surely assigned, HSE06 gave a value for 7, and was 0.54 eV off on average (8% of the insulator's calculated gap), mostly too low. That missed our marks, but beat predicting no change between like cases. Against 36 measured valence offsets at insulators, HSE06 was 0.73 eV off on average (36% of their size), mostly too low. That missed our marks, but beat predicting no change between like cases. HSE06's isotropic hyperfine couplings were a median of 22% from 9 measured ones. That missed our marks, but beat predicting no change between like cases. For SiO₂ on Si(110), the HSE06 barrier for holes from Si into amorphous SiO₂, as a mean over its interfaces, is 0.91 eV (20%) under the median of 4 laboratories' measurements. For SiO₂ on Si(110), the HSE06 barrier for electrons from the valence edge of Si into amorphous SiO₂, as a mean over its interfaces, is 0.33 eV (8%) under the median of 2 laboratories' measurements."}, {"for": ["25%: a dangling bond on Si, backed by three Si (a centre of the Pb family), with Si₀.₇₅Ge₀.₂₅"], "about": "Plane-wave PAW DFT, with waves that fade out about a cutoff of 510 eV and end at 561, the one k-point (¼, ¼, ¼) and 0.01 eV of Gaussian smearing. The meta-GGA r²SCAN and the screened hybrid HSE06 each relaxed all the atoms, at a fixed lattice. The learned potential PET-MAD proposed the forms. Each defect is in its lowest held charge, and a group such as OH is whole unless a note says otherwise. A layer's band edges are calculated apart, in the same functional on a k-mesh, and lined up by the potential at its inner atoms. They are the bulk material's, and lack a thin layer's confinement, though a monolayer's are those of the lone sheet. A crystal's have r²SCAN's shift from spin–orbit coupling, which nothing else has, and a glass's lie in the tails of its bands. Against 10 measured activation energies of H₂'s reaction with dangling bonds and of the H's loss, with zero-point terms, HSE06 was 0.35 eV off on average (16% of their size). That missed our marks, but beat predicting no change between like cases. The others' mean misses were: HISS 0.36 eV (17%), r²SCAN 0.39 eV (18%). At the Si and Ge of a channel, its barriers counted from H₂ in the gas were on average 0.33 eV too low (21%), and its energies to free an H atom 0.48 eV too high (18%). Some of the measured barriers count from H₂ dissolved in the oxide, which could move that first error by 0.1 eV (6%) either way. Those are all in Si, SiGe, SiC or SiO₂, and no other material's, passivant's or step's energy was checked. r²SCAN's anharmonic X–H stretches were on average 2.6% from 12 measured ones, some of them on free surfaces. That failed our check, as it did no better between like cases than predicting no change. Against 10 measured levels of dangling bonds at Si and SiC under SiO₂, HSE06 was 0.58 eV off on average (28% of the gap). That failed our check, as it did no better between like cases than predicting no change. On Si its +1/0 levels were on average 0.31 eV too low (28%), and its 0/−1 levels 0.13 eV too high (12%). On SiC those of a C adatom over a second-layer C, which may not be the measured centre, were 2.01 eV too high (62%). Against 46 measured levels of main-group defects in bulk crystals, placed in the middle of such stacks' channels, HSE06 gave a value for 43, and was 0.13 eV off on average (7% of the gap). That missed our marks, but beat predicting no change between like cases. Against 24 measured levels of transition metals placed likewise, HSE06 was 0.18 eV off on average (13% of the gap). That passed our check. Against 9 measured levels in insulators, which are less surely assigned, HSE06 gave a value for 7, and was 0.54 eV off on average (8% of the insulator's calculated gap), mostly too low. That missed our marks, but beat predicting no change between like cases. Against 36 measured valence offsets at insulators, HSE06 was 0.73 eV off on average (36% of their size), mostly too low. That missed our marks, but beat predicting no change between like cases. HSE06's isotropic hyperfine couplings were a median of 22% from 9 measured ones. That missed our marks, but beat predicting no change between like cases."}], "members": [{"member": "0%: a dangling bond on Si, backed by three Si (a centre of the Pb family), with Si", "note": "The stack was built round an H atom at this site, so a larger passivant may have less room than one that was there as the insulator grew.", "HSE06": 2.91, "HISS": 3.0, "r²SCAN": 3.05}, {"member": "25%: a dangling bond on Si, backed by three Si (a centre of the Pb family), with Si₀.₇₅Ge₀.₂₅", "note": "The stack was built round an H atom at this site, so a larger passivant may have less room than one that was there as the insulator grew.", "HSE06": 2.9, "HISS": 3.0, "r²SCAN": 3.05}], "agreement": {"margin": 0.05, "all methods": {"on_each_member's_sign": {"agree": 2, "disagree": 0}, "on_each_pair's_order": {"agree": 0, "disagree": 0, "too_close_to_tell": 1}}, "HISS against HSE06": {"on_each_member's_sign": {"agree": 2, "disagree": 0}, "on_each_pair's_order": {"agree": 0, "disagree": 0, "too_close_to_tell": 1}, "mean_difference": 0.095, "mean_absolute_difference_as_percent_of_the_mean_size": 3.3, "mean_absolute_difference_in_changes_between_members_as_percent_of_their_mean_size": null}, "r²SCAN against HSE06": {"on_each_member's_sign": {"agree": 2, "disagree": 0}, "on_each_pair's_order": {"agree": 0, "disagree": 0, "too_close_to_tell": 1}, "mean_difference": 0.145, "mean_absolute_difference_as_percent_of_the_mean_size": 5.0, "mean_absolute_difference_in_changes_between_members_as_percent_of_their_mean_size": null}}}, {"quantity": "the energy that passivation takes up, in eV, with atoms exchanged with their elements and the Fermi level at mid-gap in the material that each member names", "methods_and_checks": [{"for": ["0%: a dangling bond on Si, backed by three Si (a centre of the Pb family), with Si"], "about": "Plane-wave PAW DFT, with waves that fade out about a cutoff of 510 eV and end at 561, the one k-point (¼, ¼, ¼) and 0.01 eV of Gaussian smearing. The meta-GGA r²SCAN and the screened hybrid HSE06 each relaxed all the atoms, at a fixed lattice. The learned potential PET-MAD proposed the forms. Each defect is in its lowest held charge, and a group such as OH is whole unless a note says otherwise. A layer's band edges are calculated apart, in the same functional on a k-mesh, and lined up by the potential at its inner atoms. They are the bulk material's, and lack a thin layer's confinement, though a monolayer's are those of the lone sheet. A crystal's have r²SCAN's shift from spin–orbit coupling, which nothing else has, and a glass's lie in the tails of its bands. Against 10 measured activation energies of H₂'s reaction with dangling bonds and of the H's loss, with zero-point terms, HSE06 was 0.35 eV off on average (16% of their size). That missed our marks, but beat predicting no change between like cases. The others' mean misses were: HISS 0.36 eV (17%), r²SCAN 0.39 eV (18%). At the Si and Ge of a channel, its barriers counted from H₂ in the gas were on average 0.33 eV too low (21%), and its energies to free an H atom 0.48 eV too high (18%). Some of the measured barriers count from H₂ dissolved in the oxide, which could move that first error by 0.1 eV (6%) either way. Those are all in Si, SiGe, SiC or SiO₂, and no other material's, passivant's or step's energy was checked. r²SCAN's anharmonic X–H stretches were on average 2.6% from 12 measured ones, some of them on free surfaces. That failed our check, as it did no better between like cases than predicting no change. Against 10 measured levels of dangling bonds at Si and SiC under SiO₂, HSE06 was 0.58 eV off on average (28% of the gap). That failed our check, as it did no better between like cases than predicting no change. On Si its +1/0 levels were on average 0.31 eV too low (28%), and its 0/−1 levels 0.13 eV too high (12%). On SiC those of a C adatom over a second-layer C, which may not be the measured centre, were 2.01 eV too high (62%). Against 46 measured levels of main-group defects in bulk crystals, placed in the middle of such stacks' channels, HSE06 gave a value for 43, and was 0.13 eV off on average (7% of the gap). That missed our marks, but beat predicting no change between like cases. Against 24 measured levels of transition metals placed likewise, HSE06 was 0.18 eV off on average (13% of the gap). That passed our check. Against 9 measured levels in insulators, which are less surely assigned, HSE06 gave a value for 7, and was 0.54 eV off on average (8% of the insulator's calculated gap), mostly too low. That missed our marks, but beat predicting no change between like cases. Against 36 measured valence offsets at insulators, HSE06 was 0.73 eV off on average (36% of their size), mostly too low. That missed our marks, but beat predicting no change between like cases. HSE06's isotropic hyperfine couplings were a median of 22% from 9 measured ones. That missed our marks, but beat predicting no change between like cases. For SiO₂ on Si(110), the HSE06 barrier for holes from Si into amorphous SiO₂, as a mean over its interfaces, is 0.91 eV (20%) under the median of 4 laboratories' measurements. For SiO₂ on Si(110), the HSE06 barrier for electrons from the valence edge of Si into amorphous SiO₂, as a mean over its interfaces, is 0.33 eV (8%) under the median of 2 laboratories' measurements."}, {"for": ["25%: a dangling bond on Si, backed by three Si (a centre of the Pb family), with Si₀.₇₅Ge₀.₂₅"], "about": "Plane-wave PAW DFT, with waves that fade out about a cutoff of 510 eV and end at 561, the one k-point (¼, ¼, ¼) and 0.01 eV of Gaussian smearing. The meta-GGA r²SCAN and the screened hybrid HSE06 each relaxed all the atoms, at a fixed lattice. The learned potential PET-MAD proposed the forms. Each defect is in its lowest held charge, and a group such as OH is whole unless a note says otherwise. A layer's band edges are calculated apart, in the same functional on a k-mesh, and lined up by the potential at its inner atoms. They are the bulk material's, and lack a thin layer's confinement, though a monolayer's are those of the lone sheet. A crystal's have r²SCAN's shift from spin–orbit coupling, which nothing else has, and a glass's lie in the tails of its bands. Against 10 measured activation energies of H₂'s reaction with dangling bonds and of the H's loss, with zero-point terms, HSE06 was 0.35 eV off on average (16% of their size). That missed our marks, but beat predicting no change between like cases. The others' mean misses were: HISS 0.36 eV (17%), r²SCAN 0.39 eV (18%). At the Si and Ge of a channel, its barriers counted from H₂ in the gas were on average 0.33 eV too low (21%), and its energies to free an H atom 0.48 eV too high (18%). Some of the measured barriers count from H₂ dissolved in the oxide, which could move that first error by 0.1 eV (6%) either way. Those are all in Si, SiGe, SiC or SiO₂, and no other material's, passivant's or step's energy was checked. r²SCAN's anharmonic X–H stretches were on average 2.6% from 12 measured ones, some of them on free surfaces. That failed our check, as it did no better between like cases than predicting no change. Against 10 measured levels of dangling bonds at Si and SiC under SiO₂, HSE06 was 0.58 eV off on average (28% of the gap). That failed our check, as it did no better between like cases than predicting no change. On Si its +1/0 levels were on average 0.31 eV too low (28%), and its 0/−1 levels 0.13 eV too high (12%). On SiC those of a C adatom over a second-layer C, which may not be the measured centre, were 2.01 eV too high (62%). Against 46 measured levels of main-group defects in bulk crystals, placed in the middle of such stacks' channels, HSE06 gave a value for 43, and was 0.13 eV off on average (7% of the gap). That missed our marks, but beat predicting no change between like cases. Against 24 measured levels of transition metals placed likewise, HSE06 was 0.18 eV off on average (13% of the gap). That passed our check. Against 9 measured levels in insulators, which are less surely assigned, HSE06 gave a value for 7, and was 0.54 eV off on average (8% of the insulator's calculated gap), mostly too low. That missed our marks, but beat predicting no change between like cases. Against 36 measured valence offsets at insulators, HSE06 was 0.73 eV off on average (36% of their size), mostly too low. That missed our marks, but beat predicting no change between like cases. HSE06's isotropic hyperfine couplings were a median of 22% from 9 measured ones. That missed our marks, but beat predicting no change between like cases."}], "members": [{"member": "0%: a dangling bond on Si, backed by three Si (a centre of the Pb family), with Si", "note": "The stack was built round an H atom at this site, so a larger passivant may have less room than one that was there as the insulator grew.", "HSE06": -1.6, "HISS": -1.79, "r²SCAN": -1.75}, {"member": "25%: a dangling bond on Si, backed by three Si (a centre of the Pb family), with Si₀.₇₅Ge₀.₂₅", "note": "The stack was built round an H atom at this site, so a larger passivant may have less room than one that was there as the insulator grew.", "HSE06": -1.6, "HISS": -1.79, "r²SCAN": -1.75}], "agreement": {"margin": 0.05, "all methods": {"on_each_member's_sign": {"agree": 2, "disagree": 0}, "on_each_pair's_order": {"agree": 0, "disagree": 0, "too_close_to_tell": 1}}, "HISS against HSE06": {"on_each_member's_sign": {"agree": 2, "disagree": 0}, "on_each_pair's_order": {"agree": 0, "disagree": 0, "too_close_to_tell": 1}, "mean_difference": -0.19, "mean_absolute_difference_as_percent_of_the_mean_size": 11.9, "mean_absolute_difference_in_changes_between_members_as_percent_of_their_mean_size": null}, "r²SCAN against HSE06": {"on_each_member's_sign": {"agree": 2, "disagree": 0}, "on_each_pair's_order": {"agree": 0, "disagree": 0, "too_close_to_tell": 1}, "mean_difference": -0.15, "mean_absolute_difference_as_percent_of_the_mean_size": 9.4, "mean_absolute_difference_in_changes_between_members_as_percent_of_their_mean_size": null}}}]}